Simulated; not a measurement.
{"formula": "La5Sc5Si6", "space_group": "Amm2", "property": "relaxed structure and formation energy", "method": {"name": "r²SCAN", "program": "dft", "known_error": "On alloys and other crystals with few anions or none in our tests, it missed measured formation enthalpies by 0.05 eV per atom and volumes by 1.5% on average. Its competing phases and elements may have used any of our builds. Put on one zero, their energies agreed within 0.13 meV per atom in nine of ten, but about one magnetic run in fifty ended in another state."}, "notes": ["A learned potential took the relaxation's first steps, and DFT finished it. No distortion of lower symmetry was looked for, except any that an order of spins or orbitals brings, so the crystal may be unstable against one.", "The hull is built from a list of measured and predicted phases of these elements, in the same method. Most of those were relaxed by a learned potential and then loosely by DFT, which in a few left the potential's cell as it was.", "In our tests the cohesive energies of 22 transition metals missed by 0.4 eV per atom on average, and a compound carries its elements' errors in proportion.", "The states at the Fermi level are averaged over about 0.1 eV.", "A label such as La1 counts that element's sites, in the structure's order.", "The formation energy is relative to double hcp La, hcp Sc (ferromagnetic in r²SCAN, unlike the real metal; the moments lower that metal by about 40 meV per Sc atom) and diamond Si.", "Our list of phases has no other structure of this formula, so none was compared."], "caution": "Some of these results are doubtful; see the notes after them.", "values": {"formation_energy_eV_per_atom": -0.645, "energy_above_hull_meV_per_atom": 105, "cohesive_energy_eV_per_atom": 4.88, "band_gap_eV": 0.0, "states_at_fermi_level_per_eV_per_atom": 0.65, "unenhanced_sommerfeld_coefficient_mJ_per_K2_per_mol_of_atoms": 1.54, "density_g_per_cm3": 4.57, "volume_Å3_per_atom": 24.69, "magnetic_order": "ferromagnetic", "kind_of_order_is_decided_in_this_method": false, "net_moment_μB_per_formula_unit": 4.98, "dimensions_of_bonding": 3, "is_polar": true, "nearest_neighbours_Å": {"Sc–Si": 2.76, "La–Si": 2.97}, "neighbours": {"La1": "5 Si (3 at 2.98 and 2 at 3.36 Å), 4 Sc at 3.57 Å and 6 La (4 at 3.81 and 2 at 3.85 Å)", "La2": "5 Si at 2.97 to 3.29 Å, 6 Sc (2 at 3.58, 2 at 3.64 and 2 at 3.84 Å) and 4 La (1 at 3.71, 2 at 3.83 and 1 at 3.85 Å)", "La3": "5 Si at 3.04 to 3.32 Å, 4 Sc (2 at 3.57 and 2 at 3.66 Å) and 5 La (3 at 3.81 and 2 at 3.83 Å)", "Sc1": "5 Si (1 at 2.76, 2 at 2.77 and 2 at 3.28 Å), 4 Sc at 3.41 Å and 4 La at 3.84 Å", "Sc2": "6 Si at 2.95 to 3.29 Å, 3 Sc (1 at 3.10, 1 at 3.11 and 1 at 3.41 Å) and 5 La at 3.57 to 3.66 Å", "Si1": "6 Sc (4 at 2.96 and 2 at 3.28 Å) and 3 La (1 at 2.98 and 2 at 2.99 Å)", "Si2": "5 Sc (1 at 2.76 and 4 at 2.97 Å) and 4 La (2 at 3.07 and 2 at 3.36 Å)", "Si3": "5 La at 2.97 to 3.32 Å and 4 Sc (2 at 3.02 and 2 at 3.18 Å)", "Si4": "5 Sc (1 at 2.77, 2 at 2.95 and 2 at 3.29 Å) and 4 La (1 at 3.04, 1 at 3.05 and 2 at 3.29 Å)"}, "shortest_distances_of_other_pairs_Å": {"Si–Si": 3.54}, "lowest_mixture_of_other_formulas": [{"formula": "LaScSi", "space_group": "I4/mmm", "share_of_atoms": 0.402, "formation_energy_eV_per_atom": -0.699, "structure_is_from": "the Materials Project"}, {"formula": "La4Si3", "space_group": "I-43d", "share_of_atoms": 0.312, "formation_energy_eV_per_atom": -0.762, "structure_is_by_analogy": true}, {"formula": "Sc5Si3", "space_group": "P6_3/mcm", "share_of_atoms": 0.286, "formation_energy_eV_per_atom": -0.81, "structure_is_from": "the Materials Project"}], "energy_above_that_mixture_meV_per_atom": 105}, "structure": {"cell": {"a": 6.207, "b": 14.627, "c": 8.703}, "sites": [["La", "2a", 0, 0, 0], ["La", "4d", 0, 0.1267, 0.3872], ["La", "4e", 0.5, 0.1302, 0.1294], ["Sc", "2b", 0.5, 0, 0.5359], ["Sc", "8f", 0.2506, 0.1628, 0.7528], ["Si", "2a", 0, 0, 0.6572], ["Si", "2b", 0.5, 0, 0.8528], ["Si", "4d", 0, 0.2003, 0.0648], ["Si", "4e", 0.5, 0.1848, 0.4666]], "relaxed_in": "r²SCAN", "before_relaxation": {"source": "a guess, made by putting other elements into another crystal's structure, and relaxing or resizing it with learned potentials", "space_group": "Amm2", "cell": {"a": 6.166, "b": 14.467, "c": 8.611}, "sites": [["La", "2a", 0, 0, 0], ["La", "4d", 0, 0.1194, 0.3679], ["La", "4e", 0.5, 0.1241, 0.1217], ["Sc", "2b", 0.5, 0, 0.5079], ["Sc", "8f", 0.2498, 0.1644, 0.7421], ["Si", "2a", 0, 0, 0.6532], ["Si", "2b", 0.5, 0, 0.834], ["Si", "4d", 0, 0.2046, 0.0486], ["Si", "4e", 0.5, 0.1886, 0.4574]]}}, "notes_on_the_results": {"notes": ["The magnetic order is undecided, since the lowest states are too close to rank with confidence. DFT often gives a metal weak moments that the real one lacks, so this one's may not be real."]}, "run_times": {"relaxation_and_ground_state": ["The learned potential PET-MAD, first guess at the structure, which DFT may not use (16 atoms): 17 s on 4 vCPUs (AMD EPYC).", "r²SCAN single point, 2 runs (16 atoms): 46 s (120 k-points, light settings) and 49 s (24 k-points, spin-polarised) on 4 vCPUs (Intel Xeon).", "r²SCAN single point, 36 runs (spin-polarised): from 17 s (16 atoms, 120 k-points, light settings) to 4.2 min (16 atoms, 252 k-points) on 16 vCPUs, summing to 35 min.", "r²SCAN relaxation, 2 runs (16 atoms, spin-polarised): 99 s (120 k-points, 6 steps) and 1.8 min (90 k-points, 5 steps) on 16 vCPUs (Intel Xeon).", "r²SCAN single point with band energies (16 atoms, 252 k-points, bands at 121 k-points, spin-polarised): 49 s on 16 vCPUs (AMD EPYC).", "Together these used 11 vCPU-hours."]}}